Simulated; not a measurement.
{"conductor": "MoSi2 (C11b)", "boundary": "(112)[1-10] symmetric tilt boundary", "disorientation_deg": 60, "guest": "Zn in place of Mo", "series": ["The resistance that guests add to the (112)[1-10] symmetric tilt boundary of MoSi2 (C11b)", "The resistance that Zn adds to conductors' grain boundaries"], "method": "Landauer transmission at zero bias between two semi-infinite perfect crystals, from plane-wave PAW DFT in our DFT code, in r²SCAN, PBEsol and LAK (the meta-GGA of Lebeda, Aschebrock and Kümmel), all on one structure. The junction's potential comes from a slab of 107 atoms, with about 25 Å or more of each crystal, k-points that span 38 Å or more, a Gaussian smearing of 0.1 eV and no search for lower electronic states. The program then solved that slab again with Fermi–Dirac occupations at 300 K, on k-points that it chose for an error of 1% in the resistance (676 inequivalent ones in r²SCAN, where the table of runs counts the first run's). Each crystal's potential comes from a bulk run of its own. The plane waves fade out smoothly around 450 eV in r²SCAN, 300 eV in PBEsol and 570 eV in LAK. The conductance per area, G, is averaged over the electrons' energies at 300 K, with the atoms at rest, and is summed over 1,392 inequivalent k-points in r²SCAN, which the program refined. With G₁ and G₂ the perfect crystals' ballistic conductances, the specific resistance is 1/G − (1/G₁ + 1/G₂)/2, a formula that takes the arriving electrons' directions to be randomised. 1 fΩ m² is 10⁻¹⁵ Ω m². Those sizes and methods are of the cell with 4.89 guests per nm². The clean boundary has the same cutoffs, in its own repeat.", "structure_found_by": "The clean boundary is flat, ordered and at 0 K. 1,605 trials on interatomic potentials, ranked by the learned potential PET-MAD, proposed its forms, at the crystal's own composition. r²SCAN relaxed the best in a periodic bicrystal, whose boundaries are about 14 Å apart, and this is the lowest that ended soundly, or the simplest that ties with it. It was then set between two perfect crystals at r²SCAN's lattice, which were held at the offset of that bicrystal's grains, and r²SCAN relaxed the 21 Å between them again, in a slab with about 7 Å or more of each. At 1.22 guests per nm², a learned potential proposed the guest's sites, r²SCAN relaxed 2 of them, and the lowest sound one was taken. Each denser cell starts from that site in a smaller repeat, with no new search, so it needn't be the lowest form at its coverage, and whether it would form wasn't calculated. Every cell was relaxed as a bicrystal with guests at one of its two boundaries, whose grains could part and slide, and then between perfect crystals as the clean one was. The guests are an ordered array, and not a random one. The dilute guest had no moment over 0.1 μB, so no cell has spin.", "tests": "On 15 ordered grain boundaries in 11 conductors, 25 Å of each crystal in the slab changed the resistance by at most 0.5%. Relaxing a region about 10 Å thicker around each of those boundaries changed its resistance by at most 2%. As a second code, SIESTA with TBtrans repeated 200 of our smaller ordered boundaries in PBEsol, on the same structures and by the same formula. Of those, 95 had a guest, and 183 were drawn at random. It gave no result on 2 more. Our DFT code's whole resistance differed from SIESTA's by a median 1.3%, and by at most 20%. In seven null tests, in which the guest was the host's own atom in a shaken supercell, the resistance came within 1.5% of the clean boundary's, and our margin for a real change is twice that. Without the refined run, what the guests add in the main method moved by a median 0.2% of the clean boundary's resistance, and by at most 3%, in 51 cells of 19 cases. A null test at copper's coherent twin was then 3.6% off, so without that run the margin is 7% at a boundary that reflects under a tenth. None of those 51 cells was of this crystal.", "lab_check": "We found no usable measurement of what a known amount of an impurity adds to a boundary's resistance. On elemental metals' clean boundaries this method missed its lab check, as in earlier studies, since real polycrystals resisted up to several times as much.", "the_dilute_site": {"about": "In r²SCAN, PBEsol and RPBE, on r²SCAN's structures, scaled to each method's lattice, at a fixed length and at 0 K. A negative energy favours the boundary over the guest's lowest such site in the bulk. That form was also relaxed in a larger cell, of 432 sites, and these energies count from there. In 20 tests, twice the area moved such an energy by about 0.04 eV on average (3 to 6% of the mean size), and by 0.2 eV at most. The lab check above isn't of these energies.", "sort": "in place of Mo", "distance_from_the_boundary's_plane_A": 0.0}, "by_coverage": [{"guests_per_nm2": 1.22, "guests'_spacing_along_their_rows_and_between_those_A": [9.1, 9.1], "doubts": ["Some of these results are doubtful; see the notes after them."], "results": {"r²SCAN": {"specific_resistance_fOhm_m2": 12.8, "conductance_per_fOhm_m2": 0.04879, "perfect_crystal's_ballistic_conductance_per_fOhm_m2": 0.13, "percent_of_channels_reflected": 62.4, "program's_estimate_of_the_k_sum's_error_in_the_conductance_percent": 1.0}, "PBEsol": {"specific_resistance_fOhm_m2": 11.5, "conductance_per_fOhm_m2": 0.0542, "perfect_crystal's_ballistic_conductance_per_fOhm_m2": 0.144, "percent_of_channels_reflected": 62.4, "program's_estimate_of_the_k_sum's_error_in_the_conductance_percent": 1.0}, "LAK": {"specific_resistance_fOhm_m2": 14.1, "conductance_per_fOhm_m2": 0.04402, "perfect_crystal's_ballistic_conductance_per_fOhm_m2": 0.116, "percent_of_channels_reflected": 62.2, "program's_estimate_of_the_k_sum's_error_in_the_conductance_percent": 0.9}}, "clean_boundary's_specific_resistance_fOhm_m2": {"r²SCAN": 14.8, "PBEsol": 13.7, "LAK": 16.4}, "added_resistance_fOhm_m2": {"r²SCAN": -2.1, "PBEsol": -2.2, "LAK": -2.3}, "added_as_percent_of_the_clean": {"r²SCAN": -14, "PBEsol": -16, "LAK": -14}, "agreement": "All 3 methods with a value have it lower the resistance, by 14% to 16%.", "in_r²SCAN": {"guest's_neighbours_within_1.25_times_its_shortest_bonds_A": {"Si": [2.53, 2.53, 2.55, 2.55, 2.86, 2.86, 2.96, 2.96], "Mo": [2.98, 2.98]}, "widening_over_the_clean_boundary_A": 0.06, "grains'_slide_from_the_start_A": 0.0, "largest_change_in_a_distance_under_3.5_A_from_the_start_A": 0.06, "guest's_Bader_charge_e": "left out, as the program doubted its basins"}, "notes_on_the_results": {"doubts": ["In r²SCAN and PBEsol and LAK this cell or the clean one lacks the second, refined self-consistent run, so their difference is less sure.", "That matters more in this crystal. ", "In the transmission's longer slab r²SCAN leaves a force of 0.11 eV/Å on a relaxed atom.", "In r²SCAN, PBEsol and LAK: a crystal has few channels. "]}}, {"guests_per_nm2": 2.44, "guests'_spacing_along_their_rows_and_between_those_A": [6.4, 6.4], "doubts": ["Some of these results are doubtful; see the notes after them."], "results": {"r²SCAN": {"specific_resistance_fOhm_m2": 7.13, "conductance_per_fOhm_m2": 0.06741, "perfect_crystal's_ballistic_conductance_per_fOhm_m2": 0.13, "percent_of_channels_reflected": 48.1, "program's_estimate_of_the_k_sum's_error_in_the_conductance_percent": 1.0}, "PBEsol": {"specific_resistance_fOhm_m2": 8.04, "conductance_per_fOhm_m2": 0.0668, "perfect_crystal's_ballistic_conductance_per_fOhm_m2": 0.144, "percent_of_channels_reflected": 53.7, "program's_estimate_of_the_k_sum's_error_in_the_conductance_percent": 1.0}, "LAK": {"specific_resistance_fOhm_m2": 6.98, "conductance_per_fOhm_m2": 0.0642, "perfect_crystal's_ballistic_conductance_per_fOhm_m2": 0.116, "percent_of_channels_reflected": 44.8, "program's_estimate_of_the_k_sum's_error_in_the_conductance_percent": 1.0}}, "clean_boundary's_specific_resistance_fOhm_m2": {"r²SCAN": 14.8, "PBEsol": 13.7, "LAK": 16.4}, "added_resistance_fOhm_m2": {"r²SCAN": -7.7, "PBEsol": -5.7, "LAK": -9.4}, "added_as_percent_of_the_clean": {"r²SCAN": -52, "PBEsol": -41, "LAK": -57}, "agreement": "All 3 methods with a value have it lower the resistance, by 41% to 57%.", "in_r²SCAN": {"guest's_neighbours_within_1.25_times_its_shortest_bonds_A": {"Si": [2.6, 2.61, 2.8, 2.81, 2.82, 2.82, 2.83, 2.83, 2.85, 2.85]}, "widening_over_the_clean_boundary_A": 0.14, "grains'_slide_from_the_start_A": 0.0, "largest_change_in_a_distance_under_3.5_A_from_the_start_A": 0.4, "guest's_Bader_charge_e": 0.41}, "notes_on_the_results": {"doubts": ["In r²SCAN and PBEsol and LAK this cell or the clean one lacks the second, refined self-consistent run, so their difference is less sure.", "That matters more in this crystal. ", "In the transmission's longer slab r²SCAN leaves a force of 0.11 eV/Å on a relaxed atom.", "In r²SCAN, PBEsol and LAK: a crystal has few channels. "]}}, {"guests_per_nm2": 4.89, "guests'_spacing_along_their_rows_and_between_those_A": [4.5, 4.5], "doubts": ["Some of these results are doubtful; see the notes after them."], "results": {"r²SCAN": {"specific_resistance_fOhm_m2": 10.6, "conductance_per_fOhm_m2": 0.05482, "perfect_crystal's_ballistic_conductance_per_fOhm_m2": 0.13, "percent_of_channels_reflected": 57.9, "program's_estimate_of_the_k_sum's_error_in_the_conductance_percent": 0.6}, "PBEsol": {"specific_resistance_fOhm_m2": 7.92, "conductance_per_fOhm_m2": 0.06736, "perfect_crystal's_ballistic_conductance_per_fOhm_m2": 0.144, "percent_of_channels_reflected": 53.4, "program's_estimate_of_the_k_sum's_error_in_the_conductance_percent": 0.7}, "LAK": {"specific_resistance_fOhm_m2": 14.3, "conductance_per_fOhm_m2": 0.04376, "perfect_crystal's_ballistic_conductance_per_fOhm_m2": 0.116, "percent_of_channels_reflected": 62.4, "program's_estimate_of_the_k_sum's_error_in_the_conductance_percent": 0.7}}, "clean_boundary's_specific_resistance_fOhm_m2": {"r²SCAN": 14.8, "PBEsol": 13.6, "LAK": 16.3}, "added_resistance_fOhm_m2": {"r²SCAN": -4.2, "PBEsol": -5.7, "LAK": -2.1}, "added_as_percent_of_the_clean": {"r²SCAN": -29, "PBEsol": -42, "LAK": -13}, "agreement": "All 3 methods with a value have it lower the resistance, by 13% to 42%.", "in_r²SCAN": {"guest's_neighbours_within_1.25_times_its_shortest_bonds_A": {"Mo": [2.6, 2.6], "Si": [2.66, 2.67, 2.77, 2.78, 2.81, 2.81]}, "widening_over_the_clean_boundary_A": 0.66, "grains'_slide_from_the_start_A": 0.01, "largest_change_in_a_distance_under_3.5_A_from_the_start_A": 1.45, "guest's_Bader_charge_e": 0.25}, "notes_on_the_results": {"doubts": ["From its start at the searched site the grains slid by 0.0 Å, and neighbours' distances changed by up to 1.4 Å. So the boundary has changed its form, and the added resistance includes that.", "The methods differ by more than twofold on what the guest adds, so its size is unsettled.", "In the transmission's longer slab r²SCAN leaves a force of 0.10 eV/Å on a relaxed atom.", "In r²SCAN, PBEsol and LAK: a crystal has few channels. "]}}], "the_boundary": {"about": "In r²SCAN, for the clean boundary in the periodic bicrystal. A bond joins unlike atoms within 3.28 Å. An atom is disturbed if its neighbours lie, as a root mean square, over a tenth of the shortest bond from their places in either grain.", "lattice_constants_A": [3.202, 3.202, 7.818], "energy_J_m2": 1.623, "excess_volume_A3_per_A2": 0.39, "repeat's_area_A2": 20.5, "the_boundary's_plane_is": "a mirror", "disturbed_atoms_per_nm2": 34.2, "net_bonds_missing_per_nm2": 9.8, "shortest_distances_A": {"bicrystal": {"Mo–Mo": 3.16, "Mo–Si": 2.44, "Si–Si": 2.26}, "bulk": {"Mo–Mo": 3.2, "Mo–Si": 2.6, "Si–Si": 2.58}}}, "structure_at_4.89_guests_per_nm2": {"guest's_place_among_the_atoms_between_counted_from_0": 15, "repeat_in_the_plane_A": [[4.528, 0.0, 0.0], [0.0, 4.5174, 0.0]], "lower_crystal": {"fills_the_heights_below_A": 3.787, "vectors_A": [[0.0, 4.5174, 0.0], [-4.528, 0.0, 0.0], [2.264, 1.1347, 1.9591]], "atoms_A": [["Mo", 3.442, 3.983, 6.069], ["Si", 3.442, 1.715, 7.383], ["Si", 3.442, -0.514, 8.674]]}, "atoms_between_A": [["Mo", 1.178, 2.845, 4.11], ["Si", 3.443, 1.729, 4.748], ["Si", 1.179, 0.576, 5.426], ["Mo", 3.443, 3.977, 6.073], ["Si", 1.18, 2.864, 6.712], ["Si", 3.443, 1.706, 7.378], ["Mo", 1.179, 0.592, 8.022], ["Si", 3.448, 4.003, 8.696], ["Si", 1.187, 2.839, 9.335], ["Mo", 3.443, 1.722, 9.997], ["Si", 1.185, 0.577, 10.631], ["Si", 3.431, 4.002, 11.38], ["Mo", 1.176, 2.82, 11.894], ["Si", 3.405, 1.815, 12.551], ["Si", 0.646, 0.43, 13.211], ["Zn", 1.745, 2.709, 14.431], ["Si", 0.648, 0.429, 15.651], ["Si", 3.409, 1.816, 16.313], ["Mo", 1.181, 2.819, 16.969], ["Si", 3.436, 4.001, 17.484], ["Si", 1.19, 0.576, 18.233], ["Mo", 3.448, 1.721, 18.867], ["Si", 1.192, 2.838, 19.529], ["Si", 3.453, 4.001, 20.167], ["Mo", 1.184, 0.59, 20.842], ["Si", 3.448, 1.703, 21.485], ["Si", 1.185, 2.86, 22.151], ["Mo", 3.449, 3.973, 22.79], ["Si", 1.185, 0.572, 23.438], ["Si", 3.448, 1.724, 24.116], ["Mo", 1.184, 2.84, 24.753]], "upper_crystal": {"fills_the_heights_above_A": 25.076, "vectors_A": [[0.0, -4.5174, 0.0], [4.528, 0.0, 0.0], [-2.264, -1.1347, 1.9591]], "atoms_A": [["Mo", 3.448, -2.788, 18.876], ["Si", 3.448, -0.52, 20.19], ["Si", 3.448, 1.709, 21.481]]}}, "run_times": ["r²SCAN relaxation between two leads, in our DFT code (53 atoms): 12 s on one H200.", "r²SCAN relaxation of a bicrystal and its third vector, in our DFT code, 2 runs (84 to 168 atoms): 89 to 149 s each on 32 vCPUs (AMD EPYC).", "r²SCAN relaxation of a bicrystal and its third vector, in our DFT code, 2 runs (84 to 168 atoms): 9 to 12 s each on one H200.", "r²SCAN relaxation between two leads, in our DFT code, 3 runs (53 to 212 atoms): 45 to 832 s each on 32 vCPUs (AMD EPYC, Intel Xeon).", "r²SCAN transmission in our DFT code, 2 runs (107 to 428 atoms): 490 to 1,728 s each on one H100.", "PBEsol transmission in our DFT code, 3 runs (107 to 428 atoms): 87 to 728 s each on one H100.", "LAK transmission in our DFT code, 2 runs (107 to 428 atoms): 1,795 to 2,352 s each on one H100.", "r²SCAN transmission in our DFT code, 2 runs (107 to 214 atoms): 742 to 4,017 s each on 32 vCPUs (Intel Xeon).", "PBEsol transmission in our DFT code, 2 runs (107 to 214 atoms): 229 to 3,029 s each on 32 vCPUs (AMD EPYC, Intel Xeon).", "LAK transmission in our DFT code, 2 runs (107 to 214 atoms): 1,507 to 5,648 s each on 32 vCPUs (Intel Xeon).", "r²SCAN relaxation of a bicrystal and its third vector, in our DFT code, 2 runs (42 atoms): 14 to 75 s each on 16 vCPUs (AMD EPYC).", "r²SCAN transmission in our DFT code (107 atoms): 157 s on one H200.", "LAK transmission in our DFT code (107 atoms): 167 s on one H200."]}